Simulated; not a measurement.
{"material": "amorphous Hf₀.₆La₀.₄O₁.₅₄N₀.₁₇ on GaAs", "family": "amorphous insulators on silicon, germanium and other cubic channels", "design": {"channel": "GaAs", "host": "Hf", "guest": "La", "share": 0.4, "nitrogen": 0.1}, "what": "one periodic stack of amorphous Hf₀.₆La₀.₄O₁.₅₄N₀.₁₇ and GaAs(001), with two interfaces", "formula": "Ga48Hf27La18As40N8O81", "method": "A stack is periodic, with two abrupt interfaces on GaAs(001), and has no native oxide, interlayer, hydrogen or fixed charge. Both of the channel's faces end in Ga. The insulator has just enough extra anions to take the electrons of the faces' cut bonds. The insulator was melted and quenched between the faces by the learned potential PET-MAD, with every mass set to 25 u, under restraints that keep the channel whole, its back bonds free of anions, the anions apart and the film unpolarised. Then r²SCAN relaxed it for up to about eight steps at one k-point, with the channel's inner planes held, and lined up the two sides by the potentials at their atoms. The insulator's edges are medians over 6 cells of the glass alone, which PET-MAD quenched and r²SCAN relaxed. They are from PBE0 with 1/ε∞ of exact exchange, in one snapshot of PET-MAD's zero-point and 300 K vibrations. The channel's edges are HSE06's at r²SCAN's lattice, with the valence edge raised as spin–orbit coupling raises r²SCAN's. The code is our DFT code, but for the channel's lattice and spin–orbit shift and the glass's ε∞, which are VASP's.", "check_against_measurements": {"summary": "This method failed its check, against internal photoemission from one group on 12 channels and photoemission from seven groups on silicon. Between channels, a change in the insulator's conduction edge over the channel's valence edge was 0.68 eV off (root mean square), where 0.5 was allowed and predicting no change gives 0.70. A change of insulator was 0.69 eV off for electrons, against 0.64, and 0.87 for holes, against 0.92. Without silica, both were about twice as far off as predicting no change. Against internal photoemission, the conduction edges of insulators other than silica lay 0.5 eV too low on silicon, on average, and 0.5 eV too high on germanium. Barriers for holes were 0.7 eV too high on average, and Al₂O₃'s and HfO₂'s on silicon 0.9 to 2.3 eV too high. Nine of the alloy channels weren't compared, SiGe among them. The channel's gap, which the barrier for electrons subtracts, is unchecked, as are the density, the permittivity and the bonds.", "properties": {}}, "caveats": ["The potential feels no long-range field, and it sets where the ions near the interface end up, and so the interface's dipole. Melting eight pairs again in r²SCAN moved their mean barriers by up to 0.7 eV, and the standard errors leave that out.", "A stack has a gap if r²SCAN gives it over 0.3 eV at its one k-point. The others are averaged in, and the mean is unsound if they are the majority.", "By our own rule, a cell is partly crystallised if its cations' strongest Bragg peak is over half a perfect crystal's. Glassy ones have 0.15 to 0.4 of it, and some lie between.", "The hybrid's gaps of these glasses can miss those of real films by about 2 eV either way. Silica's is 9.9 eV against a measured 8.9 (Afanas'ev and Stesmans, 2000)."], "this_stack": {"electron_barrier_ev": 1.864, "hole_barrier_ev": 1.744, "r2scan_gap_at_one_k_point_ev": 1.597}, "mean_of_all_stacks": {"electron_barrier_ev": 1.958, "hole_barrier_ev": 1.652, "percent_with_a_gap": 90.0}, "partly_crystallised": false, "strongest_bragg_peak_of_the_cations": 0.202, "mean_atom_of_the_channel_faces": {"bonds_to_insulator_anions": 1.938, "bonds_to_insulator_cations": 0.062, "bonds_along_the_face": 0.0, "share_with_under_four_bonds": 0.062}, "largest_force_left_ev_angstrom": 0.056, "quench_ps": 13.8, "structure_from_learned_potential": {"lattice_angstrom": [[11.336, 0.0, 0.0], [0.0, 11.336, 0.0], [0.0, 0.0, 31.72]], "sites_fractional": [["Ga", 0.9776, 0.9388, 0.468], ["Ga", 0.259, 0.2552, 0.4298], ["Ga", 0.0518, 0.5035, 0.4491], ["Ga", 0.2325, 0.7204, 0.4389], ["Ga", 0.5112, 0.022, 0.4561], ["Ga", 0.7216, 0.2357, 0.4476], ["Ga", 0.5286, 0.5625, 0.4549], ["Ga", 0.7567, 0.744, 0.44], ["As", 0.1246, 0.3765, 0.3942], ["As", 0.3835, 0.1111, 0.4008], ["As", 0.1134, 0.8745, 0.4074], ["As", 0.3879, 0.6289, 0.3989], ["As", 0.6199, 0.3894, 0.4074], ["As", 0.8794, 0.1159, 0.4132], ["As", 0.6252, 0.8854, 0.4046], ["As", 0.8886, 0.6094, 0.4051], ["Ga", 0.9896, 0.2401, 0.3585], ["Ga", 0.2442, 0.9949, 0.3581], ["Ga", 0.9975, 0.7475, 0.3588], ["Ga", 0.2594, 0.505, 0.3549], ["Ga", 0.5046, 0.2562, 0.3585], ["Ga", 0.7548, 0.0055, 0.3602], ["Ga", 0.5062, 0.7592, 0.3569], ["Ga", 0.7511, 0.4981, 0.3591], ["As", 0.125, 0.125, 0.3127], ["As", 0.375, 0.375, 0.3127], ["As", 0.125, 0.625, 0.3127], ["As", 0.375, 0.875, 0.3127], ["As", 0.625, 0.125, 0.3127], ["As", 0.875, 0.375, 0.3127], ["As", 0.625, 0.625, 0.3127], ["As", 0.875, 0.875, 0.3127], ["Ga", 0.0, 0.0, 0.268], ["Ga", 0.25, 0.25, 0.268], ["Ga", 0.0, 0.5, 0.268], ["Ga", 0.25, 0.75, 0.268], ["Ga", 0.5, 0.0, 0.268], ["Ga", 0.75, 0.25, 0.268], ["Ga", 0.5, 0.5, 0.268], ["Ga", 0.75, 0.75, 0.268], ["As", 0.125, 0.375, 0.2234], ["As", 0.375, 0.125, 0.2234], ["As", 0.125, 0.875, 0.2234], ["As", 0.375, 0.625, 0.2234], ["As", 0.625, 0.375, 0.2234], ["As", 0.875, 0.125, 0.2234], ["As", 0.625, 0.875, 0.2234], ["As", 0.875, 0.625, 0.2234], ["Ga", 0.0, 0.25, 0.1787], ["Ga", 0.25, 0.0, 0.1787], ["Ga", 0.0, 0.75, 0.1787], ["Ga", 0.25, 0.5, 0.1787], ["Ga", 0.5, 0.25, 0.1787], ["Ga", 0.75, 0.0, 0.1787], ["Ga", 0.5, 0.75, 0.1787], ["Ga", 0.75, 0.5, 0.1787], ["As", 0.125, 0.125, 0.134], ["As", 0.375, 0.375, 0.134], ["As", 0.125, 0.625, 0.134], ["As", 0.375, 0.875, 0.134], ["As", 0.625, 0.125, 0.134], ["As", 0.875, 0.375, 0.134], ["As", 0.625, 0.625, 0.134], ["As", 0.875, 0.875, 0.134], ["Ga", 0.004, 0.9946, 0.0878], ["Ga", 0.2551, 0.2435, 0.0899], ["Ga", 0.9963, 0.5026, 0.09], ["Ga", 0.2541, 0.747, 0.0859], ["Ga", 0.505, 0.9919, 0.0907], ["Ga", 0.7489, 0.2537, 0.0878], ["Ga", 0.4956, 0.499, 0.0867], ["Ga", 0.7529, 0.7524, 0.0914], ["As", 0.1312, 0.3782, 0.0478], ["As", 0.3748, 0.1068, 0.0469], ["As", 0.1321, 0.8735, 0.0388], ["As", 0.3692, 0.6158, 0.0357], ["As", 0.6203, 0.3762, 0.0417], ["As", 0.8778, 0.1221, 0.0428], ["As", 0.6322, 0.8718, 0.0454], ["As", 0.8694, 0.6288, 0.0463], ["Ga", 0.0266, 0.241, 0.0049], ["Ga", 0.2564, 0.0092, 0.991], ["Ga", 0.011, 0.7276, 0.0002], ["Ga", 0.2196, 0.4913, 0.9893], ["Ga", 0.4979, 0.2279, 0.004], ["Ga", 0.7172, 0.026, 0.9993], ["Ga", 0.5306, 0.7258, 0.0006], ["Ga", 0.7326, 0.5247, 0.999], ["O", 0.5726, 0.8244, 0.676], ["N", 0.1907, 0.4159, 0.9354], ["La", 0.6224, 0.4355, 0.7721], ["O", 0.6041, 0.6554, 0.6221], ["La", 0.0862, 0.1983, 0.7004], ["Hf", 0.2913, 0.6093, 0.5184], ["O", 0.5914, 0.1588, 0.4721], ["O", 0.11, 0.0988, 0.637], ["O", 0.7321, 0.1864, 0.6476], ["O", 0.4388, 0.0619, 0.7628], ["O", 0.7967, 0.9567, 0.6411], ["O", 0.9676, 0.1393, 0.8106], ["O", 0.6119, 0.421, 0.578], ["La", 0.997, 0.0282, 0.9444], ["O", 0.3339, 0.9049, 0.6089], ["O", 0.3262, 0.7641, 0.4861], ["La", 0.2159, 0.5954, 0.8777], ["N", 0.1656, 0.5978, 0.4713], ["O", 0.4275, 0.4533, 0.7459], ["Hf", 0.7362, 0.1695, 0.7143], ["O", 0.5538, 0.1944, 0.5907], ["Hf", 0.4361, 0.9017, 0.9134], ["O", 0.215, 0.3873, 0.6632], ["Hf", 0.2787, 0.9926, 0.7716], ["O", 0.6105, 0.2972, 0.7045], ["La", 0.3309, 0.115, 0.6267], ["N", 0.5249, 0.5457, 0.8358], ["O", 0.2781, 0.2785, 0.4849], ["O", 0.9011, 0.095, 0.7062], ["O", 0.0748, 0.584, 0.9789], ["O", 0.7755, 0.5678, 0.812], ["O", 0.5788, 0.3888, 0.9069], ["O", 0.5168, 0.0554, 0.6598], ["O", 0.3089, 0.6885, 0.8028], ["O", 0.1869, 0.1343, 0.7662], ["O", 0.3363, 0.9, 0.7196], ["O", 0.4379, 0.3653, 0.6489], ["O", 0.0225, 0.3904, 0.4923], ["O", 0.3372, 0.2514, 0.875], ["O", 0.8422, 0.8475, 0.4775], ["O", 0.0075, 0.8528, 0.6326], ["O", 0.4749, 0.9598, 0.5077], ["O", 0.7631, 0.95, 0.8217], ["Hf", 0.2501, 0.2415, 0.9292], ["Hf", 0.9277, 0.92, 0.6936], ["N", 0.2778, 0.977, 0.932], ["O", 0.3625, 0.682, 0.6531], ["Hf", 0.6084, 0.3203, 0.6385], ["O", 0.4433, 0.5014, 0.4997], ["O", 0.576, 0.9727, 0.8832], ["Hf", 0.8425, 0.2558, 0.8268], ["O", 0.3026, 0.1737, 0.6947], ["La", 0.7543, 0.7507, 0.7729], ["La", 0.7358, 0.2707, 0.931], ["La", 0.1622, 0.2636, 0.8205], ["O", 0.3893, 0.2583, 0.9634], ["Hf", 0.8416, 0.5332, 0.6911], ["La", 0.5755, 0.0677, 0.8138], ["O", 0.1113, 0.5656, 0.8102], ["Hf", 0.7554, 0.9503, 0.8867], ["O", 0.778, 0.732, 0.5736], ["Hf", 0.4626, 0.3757, 0.8599], ["O", 0.4066, 0.7509, 0.8844], ["O", 0.9589, 0.3945, 0.6921], ["O", 0.1345, 0.1291, 0.8861], ["O", 0.9838, 0.3638, 0.8131], ["Hf", 0.6616, 0.0555, 0.6103], ["Hf", 0.7238, 0.5527, 0.5943], ["La", 0.2029, 0.8044, 0.6654], ["Hf", 0.4652, 0.7112, 0.8266], ["O", 0.843, 0.635, 0.6391], ["O", 0.9751, 0.8112, 0.9524], ["Hf", 0.1074, 0.5002, 0.6998], ["O", 0.6429, 0.6693, 0.4747], ["O", 0.7122, 0.5685, 0.7284], ["La", 0.53, 0.3038, 0.5251], ["Hf", 0.9608, 0.7615, 0.89], ["O", 0.7584, 0.2532, 0.7715], ["Hf", 0.1885, 0.9607, 0.8713], ["O", 0.8157, 0.3924, 0.8669], ["O", 0.2691, 0.1844, 0.5628], ["O", 0.15, 0.1448, 0.9795], ["O", 0.5617, 0.8149, 0.7902], ["O", 0.231, 0.455, 0.5528], ["O", 0.0543, 0.9635, 0.5191], ["Hf", 0.9394, 0.5293, 0.8301], ["La", 0.691, 0.5651, 0.8954], ["O", 0.006, 0.2406, 0.5565], ["La", 0.675, 0.8557, 0.5266], ["O", 0.4942, 0.8451, 0.9647], ["O", 0.1846, 0.7132, 0.5572], ["Hf", 0.3458, 0.3367, 0.705], ["N", 0.8121, 0.4681, 0.9521], ["O", 0.8757, 0.4988, 0.5624], ["N", 0.9914, 0.5719, 0.8901], ["O", 0.7369, 0.4414, 0.6452], ["O", 0.8076, 0.7882, 0.6981], ["O", 0.1426, 0.7861, 0.8812], ["La", 0.0013, 0.6795, 0.5871], ["Hf", 0.2826, 0.5196, 0.7754], ["La", 0.9716, 0.0356, 0.5873], ["O", 0.7618, 0.1465, 0.869], ["O", 0.6583, 0.0298, 0.7366], ["O", 0.4141, 0.6878, 0.5645], ["O", 0.9645, 0.273, 0.9504], ["N", 0.9536, 0.9465, 0.8783], ["O", 0.0961, 0.9053, 0.7133], ["Hf", 0.4646, 0.7736, 0.6154], ["O", 0.2131, 0.6267, 0.7266], ["Hf", 0.7256, 0.7879, 0.6421], ["O", 0.6262, 0.6246, 0.9712], ["La", 0.2809, 0.9007, 0.534], ["O", 0.6008, 0.8884, 0.596], ["Hf", 0.9882, 0.4612, 0.9408], ["La", 0.0903, 0.7445, 0.7712], ["La", 0.3125, 0.5174, 0.6184], ["O", 0.5479, 0.279, 0.8199], ["O", 0.9735, 0.6084, 0.7255], ["O", 0.6203, 0.1447, 0.9788], ["O", 0.1192, 0.5995, 0.6433], ["Hf", 0.8939, 0.3537, 0.5303], ["O", 0.7467, 0.3107, 0.5012], ["O", 0.1252, 0.9315, 0.8084], ["Hf", 0.1738, 0.2998, 0.5337], ["O", 0.2981, 0.44, 0.8333], ["O", 0.7655, 0.0373, 0.5601], ["O", 0.94, 0.7325, 0.824], ["Hf", 0.5071, 0.9574, 0.7103], ["O", 0.9147, 0.8839, 0.7586], ["O", 0.7918, 0.0142, 0.9463], ["N", 0.197, 0.3848, 0.7438], ["O", 0.7746, 0.7742, 0.8922], ["Hf", 0.9424, 0.9707, 0.8134], ["O", 0.3354, 0.9749, 0.8359]]}, "structure_after_r2scan": {"lattice_angstrom": [[11.336, 0.0, 0.0], [0.0, 11.336, 0.0], [0.0, 0.0, 31.72]], "sites_fractional": [["Ga", 0.9728, 0.9478, 0.4664], ["Ga", 0.2552, 0.2535, 0.4306], ["Ga", 0.049, 0.5094, 0.4472], ["Ga", 0.2311, 0.7281, 0.435], ["Ga", 0.5102, 0.0247, 0.4557], ["Ga", 0.7182, 0.2379, 0.4485], ["Ga", 0.5252, 0.5633, 0.4552], ["Ga", 0.755, 0.745, 0.4399], ["As", 0.1243, 0.3767, 0.394], ["As", 0.3812, 0.1121, 0.4006], ["As", 0.1092, 0.8797, 0.4057], ["As", 0.3877, 0.6303, 0.3981], ["As", 0.6185, 0.3908, 0.4073], ["As", 0.875, 0.1179, 0.4134], ["As", 0.6238, 0.8861, 0.4045], ["As", 0.8858, 0.6116, 0.4045], ["Ga", 0.9894, 0.2394, 0.3588], ["Ga", 0.2429, 0.9948, 0.3578], ["Ga", 0.9967, 0.7479, 0.3584], ["Ga", 0.2598, 0.5049, 0.3551], ["Ga", 0.5045, 0.2572, 0.3588], ["Ga", 0.7542, 0.0047, 0.3602], ["Ga", 0.5069, 0.7595, 0.3566], ["Ga", 0.7499, 0.4979, 0.3589], ["As", 0.125, 0.125, 0.3127], ["As", 0.375, 0.375, 0.3127], ["As", 0.125, 0.625, 0.3127], ["As", 0.375, 0.875, 0.3127], ["As", 0.625, 0.125, 0.3127], ["As", 0.875, 0.375, 0.3127], ["As", 0.625, 0.625, 0.3127], ["As", 0.875, 0.875, 0.3127], ["Ga", 0.0, 0.0, 0.268], ["Ga", 0.25, 0.25, 0.268], ["Ga", 0.0, 0.5, 0.268], ["Ga", 0.25, 0.75, 0.268], ["Ga", 0.5, 0.0, 0.268], ["Ga", 0.75, 0.25, 0.268], ["Ga", 0.5, 0.5, 0.268], ["Ga", 0.75, 0.75, 0.268], ["As", 0.125, 0.375, 0.2234], ["As", 0.375, 0.125, 0.2234], ["As", 0.125, 0.875, 0.2234], ["As", 0.375, 0.625, 0.2234], ["As", 0.625, 0.375, 0.2234], ["As", 0.875, 0.125, 0.2234], ["As", 0.625, 0.875, 0.2234], ["As", 0.875, 0.625, 0.2234], ["Ga", 0.0, 0.25, 0.1787], ["Ga", 0.25, 0.0, 0.1787], ["Ga", 0.0, 0.75, 0.1787], ["Ga", 0.25, 0.5, 0.1787], ["Ga", 0.5, 0.25, 0.1787], ["Ga", 0.75, 0.0, 0.1787], ["Ga", 0.5, 0.75, 0.1787], ["Ga", 0.75, 0.5, 0.1787], ["As", 0.125, 0.125, 0.134], ["As", 0.375, 0.375, 0.134], ["As", 0.125, 0.625, 0.134], ["As", 0.375, 0.875, 0.134], ["As", 0.625, 0.125, 0.134], ["As", 0.875, 0.375, 0.134], ["As", 0.625, 0.625, 0.134], ["As", 0.875, 0.875, 0.134], ["Ga", 0.003, 0.9954, 0.0876], ["Ga", 0.2535, 0.2448, 0.0898], ["Ga", 0.9952, 0.5039, 0.0897], ["Ga", 0.2533, 0.748, 0.0858], ["Ga", 0.503, 0.9936, 0.0903], ["Ga", 0.7469, 0.2555, 0.0879], ["Ga", 0.493, 0.5021, 0.0867], ["Ga", 0.7514, 0.7536, 0.0911], ["As", 0.1301, 0.38, 0.0478], ["As", 0.3718, 0.1086, 0.0466], ["As", 0.131, 0.8752, 0.0391], ["As", 0.3666, 0.6186, 0.0357], ["As", 0.6178, 0.3791, 0.0423], ["As", 0.8753, 0.124, 0.0435], ["As", 0.6316, 0.8756, 0.0452], ["As", 0.8667, 0.6289, 0.0462], ["Ga", 0.0237, 0.2435, 0.0053], ["Ga", 0.2536, 0.012, 0.9905], ["Ga", 0.0074, 0.7308, 0.0007], ["Ga", 0.2142, 0.4939, 0.9891], ["Ga", 0.4947, 0.2326, 0.0043], ["Ga", 0.7153, 0.0307, 0.9993], ["Ga", 0.5272, 0.7319, 0.0007], ["Ga", 0.7272, 0.5278, 0.9988], ["O", 0.5683, 0.8269, 0.6742], ["N", 0.1875, 0.4198, 0.9353], ["La", 0.6221, 0.4377, 0.7713], ["O", 0.6015, 0.6612, 0.6179], ["La", 0.0896, 0.2032, 0.6977], ["Hf", 0.2852, 0.6207, 0.5151], ["O", 0.5867, 0.1629, 0.4719], ["O", 0.1212, 0.108, 0.6319], ["O", 0.7335, 0.1902, 0.647], ["O", 0.4383, 0.0601, 0.7622], ["O", 0.7955, 0.9597, 0.6407], ["O", 0.9674, 0.1405, 0.8103], ["O", 0.6056, 0.4252, 0.5774], ["La", 0.9942, 0.0334, 0.9441], ["O", 0.3329, 0.9125, 0.6068], ["O", 0.3238, 0.7733, 0.4821], ["La", 0.2134, 0.5986, 0.8767], ["N", 0.1633, 0.6061, 0.4669], ["O", 0.4262, 0.4568, 0.746], ["Hf", 0.7387, 0.1737, 0.7137], ["O", 0.555, 0.1966, 0.5904], ["Hf", 0.4335, 0.9067, 0.9131], ["O", 0.2174, 0.3917, 0.662], ["Hf", 0.2784, 0.9917, 0.7706], ["O", 0.6148, 0.3025, 0.704], ["La", 0.3372, 0.1283, 0.6241], ["N", 0.5191, 0.5501, 0.8356], ["O", 0.2665, 0.2626, 0.4866], ["O", 0.904, 0.0989, 0.7045], ["O", 0.0693, 0.5857, 0.9799], ["O", 0.7726, 0.5666, 0.8113], ["O", 0.5755, 0.3916, 0.9061], ["O", 0.5164, 0.0594, 0.6584], ["O", 0.3038, 0.6921, 0.803], ["O", 0.1883, 0.1339, 0.764], ["O", 0.3352, 0.9021, 0.718], ["O", 0.4416, 0.3708, 0.6492], ["O", 0.0221, 0.3989, 0.4912], ["O", 0.3346, 0.2556, 0.8753], ["O", 0.8414, 0.8513, 0.4761], ["O", 0.0071, 0.8578, 0.6304], ["O", 0.4766, 0.963, 0.5075], ["O", 0.7608, 0.9529, 0.8215], ["Hf", 0.2469, 0.2446, 0.929], ["Hf", 0.9244, 0.9217, 0.6931], ["N", 0.2732, 0.9803, 0.9317], ["O", 0.3609, 0.6809, 0.6485], ["Hf", 0.6105, 0.3239, 0.6377], ["O", 0.4321, 0.5034, 0.4987], ["O", 0.5739, 0.9781, 0.883], ["Hf", 0.8446, 0.2585, 0.8265], ["O", 0.3072, 0.179, 0.6925], ["La", 0.7527, 0.7512, 0.7716], ["La", 0.7337, 0.273, 0.9302], ["La", 0.1625, 0.264, 0.819], ["O", 0.3854, 0.2605, 0.9637], ["Hf", 0.842, 0.5358, 0.689], ["La", 0.5765, 0.0718, 0.8127], ["O", 0.108, 0.5682, 0.8099], ["Hf", 0.7527, 0.9536, 0.8865], ["O", 0.7791, 0.7364, 0.5715], ["Hf", 0.4594, 0.3793, 0.8593], ["O", 0.4069, 0.755, 0.8845], ["O", 0.9608, 0.3974, 0.6902], ["O", 0.1312, 0.134, 0.8863], ["O", 0.9855, 0.3665, 0.8137], ["Hf", 0.6634, 0.059, 0.6099], ["Hf", 0.7222, 0.556, 0.5923], ["La", 0.2025, 0.8079, 0.6629], ["Hf", 0.4609, 0.7158, 0.826], ["O", 0.8386, 0.6395, 0.6375], ["O", 0.9722, 0.8142, 0.9528], ["Hf", 0.108, 0.5056, 0.6973], ["O", 0.641, 0.6693, 0.4743], ["O", 0.7144, 0.5691, 0.7271], ["La", 0.5135, 0.3039, 0.5271], ["Hf", 0.9579, 0.7646, 0.8903], ["O", 0.7573, 0.2534, 0.7719], ["Hf", 0.1843, 0.9644, 0.871], ["O", 0.8182, 0.3944, 0.8677], ["O", 0.3095, 0.2734, 0.5697], ["O", 0.1475, 0.148, 0.9801], ["O", 0.5598, 0.8154, 0.789], ["O", 0.2031, 0.4865, 0.55], ["O", 0.0516, 0.9749, 0.517], ["Hf", 0.9374, 0.5321, 0.8303], ["La", 0.689, 0.5681, 0.8947], ["O", 0.0168, 0.2486, 0.556], ["La", 0.6751, 0.8617, 0.5258], ["O", 0.4874, 0.8515, 0.9652], ["O", 0.176, 0.7342, 0.5519], ["Hf", 0.3477, 0.3424, 0.704], ["N", 0.8088, 0.4719, 0.9524], ["O", 0.874, 0.501, 0.561], ["N", 0.9886, 0.576, 0.8904], ["O", 0.738, 0.445, 0.6431], ["O", 0.8032, 0.7913, 0.6968], ["O", 0.1396, 0.79, 0.8816], ["La", 0.0015, 0.6795, 0.585], ["Hf", 0.2804, 0.5221, 0.7746], ["La", 0.9725, 0.0359, 0.586], ["O", 0.7625, 0.1503, 0.8686], ["O", 0.6579, 0.0341, 0.7345], ["O", 0.4068, 0.6962, 0.5609], ["O", 0.9609, 0.2759, 0.9513], ["N", 0.9523, 0.9495, 0.878], ["O", 0.0931, 0.9031, 0.7121], ["Hf", 0.4603, 0.7783, 0.6121], ["O", 0.2121, 0.6294, 0.726], ["Hf", 0.7222, 0.7915, 0.6404], ["O", 0.6218, 0.6291, 0.9718], ["La", 0.2752, 0.9043, 0.5313], ["O", 0.6003, 0.894, 0.595], ["Hf", 0.9843, 0.4643, 0.9408], ["La", 0.0872, 0.7458, 0.7704], ["La", 0.3158, 0.5116, 0.6142], ["O", 0.5437, 0.2824, 0.8193], ["O", 0.9733, 0.6143, 0.7225], ["O", 0.6196, 0.1509, 0.9802], ["O", 0.1202, 0.6029, 0.6408], ["Hf", 0.8968, 0.3559, 0.5294], ["O", 0.7527, 0.3107, 0.5004], ["O", 0.1222, 0.9334, 0.8076], ["Hf", 0.1742, 0.3205, 0.5347], ["O", 0.2936, 0.4414, 0.8324], ["O", 0.7677, 0.0419, 0.5596], ["O", 0.9356, 0.735, 0.8239], ["Hf", 0.5057, 0.9604, 0.7087], ["O", 0.911, 0.8873, 0.7576], ["O", 0.7875, 0.0203, 0.9459], ["N", 0.1955, 0.3873, 0.7426], ["O", 0.7715, 0.7782, 0.8929], ["Hf", 0.9399, 0.972, 0.8128], ["O", 0.3316, 0.9784, 0.836]]}, "definitions": "The barrier for holes is the channel's valence edge less the insulator's, and that for electrons is the insulator's conduction edge less the channel's. By our own rule, the glass's valence edge passes over one filled level for every 20 anions, which in oxides usually puts it 0.2 to 0.7 eV under the highest, and with nitrogen can put it further. Its conduction edge passes over up to as many empty levels that are spread over fewer than ten atoms.", "run_times": ["r²SCAN and HSE06 on the channel's crystal in our DFT code (8 atoms): 46 s on 16 vCPUs (Intel Xeon).", "melt, quench and vibrations of the glass with PET-MAD, 6 runs (95 atoms): 2,082 to 2,188 s each on 4 vCPUs (AMD EPYC).", "r²SCAN relaxation of the glass in our DFT code, 6 runs (95 atoms): 188 to 1,425 s each on 16 vCPUs (AMD EPYC, Intel Xeon).", "levels of the glass in our DFT code, once with HSE06 and twice with dielectric-dependent PBE0, 6 runs (95 atoms): 432 to 1,003 s each on 16 vCPUs (AMD EPYC, Intel Xeon).", "melt and quench of the insulator on the channel with PET-MAD, 10 runs (222 atoms): 527 to 1,521 s each on 16 vCPUs (AMD EPYC, Intel Xeon).", "r²SCAN relaxation of the stack in our DFT code, 10 runs (222 atoms): 292 to 665 s each on 16 vCPUs (AMD EPYC, Intel Xeon)."]}